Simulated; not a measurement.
{"formula": "CoS6F2", "space_group": "P-1", "property": "altermagnetism and spin splitting", "method": {"name": "r²SCAN+rVV10", "program": "dft", "known_error": "Its classing of a given order agreed with a second analysis for all 137 antiferromagnets in our tests, so it is as sure as the calculated order and structure."}, "notes": ["The remaining notes are on the crystal's structure and ground state.", "Without a U, the gap in r²SCAN+rVV10 of a compound with moments on an open d shell can be several times too narrow.", "r²SCAN+rVV10 can choose the wrong magnetic order, or give one to a crystal that really has none."], "values": {"is_altermagnet": false, "largest_spin_moment_within_a_sphere_μB": 2.45}, "structure": {"cell": {"a": 3.601, "b": 6.89, "c": 6.711, "alpha": 76.96, "beta": 84.27, "gamma": 85}, "sites": [["Co", "1a", 0, 0, 0], ["S", "2i", -0.0569, 0.4287, 0.2415], ["S", "2i", 0.1494, 0.6975, 0.2652], ["S", "2i", 0.1692, 0.2311, 0.4815], ["F", "2i", 0.4511, 0.9333, 0.8449]], "relaxed_in": "r²SCAN+rVV10", "starting_structure": "a calculated one from the Alexandria database"}, "ground_state": {"method": "r²SCAN+rVV10", "program": "dft", "energy_above_hull_meV_per_atom": 199, "magnetic_order": "antiferromagnetic"}, "notes_on_the_results": {"notes": ["In the calculated order, spins are opposed in all of the Co–Co pairs at 3.60 Å. The real crystal's pattern can be another.", "It isn't an altermagnet, since a translation takes one spin's atoms to the other's, which makes the two spins' bands the same at every k-point. None of the orders that were searched is one."]}}